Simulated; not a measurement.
{"formula": "Sr2P2TeO9", "space_group": "P-1", "property": "Seebeck coefficient against doping and temperature", "of": {"carriers": "electrons"}, "method": {"name": "Boltzmann equation at a constant relaxation time, on HSE06's bands with spin–orbit coupling, as our own script fitted them to its levels and r²SCAN's", "program": "The DFT code and BoltzTraP2 26.3.1", "known_error": "In our only tests with gaps over 1 eV in r²SCAN, on three oxides and TiCoSb, whose gaps reach 2.2 eV, it fell short of all 14 measured coefficients, typically by a third."}, "notes": ["BoltzTraP2 interpolated the bands from 219 k-points that symmetry leaves distinct, and misses further points near the edges by about 1 meV.", "Each mass is that of one parabolic band with as many electrons and the same conductivity or Seebeck coefficient.", "While one sign of carrier conducts, the coefficient depends on how the relaxation time changes with energy, and not on its length. The second set of values has scattering in proportion to the density of states, which in doped crystals missed measurements by more, nearly always falling short, and sometimes had the wrong sign.", "The highest power factor is sought among the dopings of 10¹⁷ to 10²¹ per cm³ that give the coefficient the carriers' own sign, and leave the Fermi level within 0.5 eV of the gap.", "Doping only moves the Fermi level in the static crystal's bands, which is crude at 10²¹ per cm³. Phonon drag and polarons are left out, and whether the crystal can be so doped or so heated isn't calculated.", "The remaining notes are on the crystal's structure and ground state.", "The gap in r²SCAN is typically 20 to 30% too narrow, by our tests."], "caution": "Some of these results are doubtful; see the notes after them.", "structure": {"cell": {"a": 6.703, "b": 7.269, "c": 8.617, "alpha": 77.71, "beta": 78.83, "gamma": 72.8}, "sites": [["Sr", "2i", 0.1, 0.3766, 0.2433], ["Sr", "2i", 0.3723, 0.8016, 0.4228], ["P", "2i", 0.1327, 0.1309, 0.6383], ["P", "2i", 0.3757, 0.518, 0.8161], ["Te", "2i", 0.344, 0.8959, 0.9576], ["O", "2i", 0.0554, 0.6906, 0.356], ["O", "2i", 0.0667, 0.9406, 0.6711], ["O", "2i", 0.1871, 0.54, 0.9447], ["O", "2i", 0.2816, 0.149, 0.4785], ["O", "2i", 0.2793, 0.1216, 0.7678], ["O", "2i", 0.3243, 0.5267, 0.6496], ["O", "2i", 0.3692, 0.0807, 0.1028], ["O", "2i", 0.4502, 0.6754, 0.15], ["O", "2i", 0.4842, 0.686, 0.8078]], "relaxed_in": "r²SCAN", "starting_structure": "a guess, made by putting other elements into another crystal's structure, and relaxing or resizing it with learned potentials"}, "values": {"net_doping_per_cm3": [1e+18, 1e+19, 1e+20, 1e+21], "seebeck_coefficient_microvolt_per_K": {"300 K": [-603, -405, -210, -43], "600 K": [-666, -467, -269, -78], "900 K": [-696, -497, -298, -99]}, "seebeck_coefficient_with_scattering_by_density_of_states_microvolt_per_K": {"300 K": [-574, -377, -191, -32], "600 K": [-647, -449, -252, -61], "900 K": [-679, -480, -282, -83]}, "seebeck_coefficient_by_axis_microvolt_per_K": {"best conducting": {"300 K": [-604, -406, -211, -44], "600 K": [-666, -467, -269, -82], "900 K": [-697, -499, -300, -106]}, "second": {"300 K": [-606, -407, -212, -43], "600 K": [-667, -469, -271, -72], "900 K": [-693, -495, -296, -85]}, "third": {"300 K": [-515, -317, -117, 53], "600 K": [-570, -371, -171, -15], "900 K": [-619, -421, -224, -103]}}, "conductivity_over_relaxation_time_1e18_per_ohm_m_s": {"300 K": [0.015, 0.15, 1.5, 13], "600 K": [0.014, 0.14, 1.4, 12], "900 K": [0.013, 0.13, 1.3, 11]}, "conductivity_over_relaxation_time_by_axis_1e18_per_ohm_m_s": {"best conducting": {"300 K": [0.029, 0.29, 2.9, 25], "600 K": [0.027, 0.27, 2.7, 23], "900 K": [0.025, 0.24, 2.4, 21]}, "second": {"300 K": [0.016, 0.16, 1.6, 14], "600 K": [0.015, 0.15, 1.5, 13], "900 K": [0.013, 0.13, 1.3, 11]}, "third": {"300 K": [0.00081, 0.0079, 0.059, 0.058], "600 K": [0.00035, 0.0035, 0.029, 0.069], "900 K": [0.00021, 0.0021, 0.019, 0.08]}}, "fermi_level_above_the_conduction_band_bottom_eV": {"300 K": [-0.12, -0.06, 0.01, 0.16], "600 K": [-0.29, -0.17, -0.04, 0.15], "900 K": [-0.47, -0.29, -0.11, 0.13]}, "conductivity_mass_in_electron_masses": {"300 K": [1.8, 1.9, 1.9, 2.2], "600 K": [2.0, 2.0, 2.0, 2.4], "900 K": [2.2, 2.2, 2.2, 2.6]}, "seebeck_mass_in_electron_masses": {"300 K": [2.3, 2.3, 2.3, 1.5], "600 K": [1.9, 1.9, 1.8, 1.4], "900 K": [1.6, 1.6, 1.6, 1.2]}, "highest_power_factor_over_relaxation_time_1e10_W_per_m_K2_s": {"300 K": 7.0, "600 K": 12, "900 K": 15}, "doping_at_that_power_factor_per_cm3": {"300 K": 2e+20, "600 K": 3e+20, "900 K": 4e+20}, "seebeck_coefficient_at_that_power_factor_microvolt_per_K": {"300 K": -166, "600 K": -174, "900 K": -185}, "gap_of_these_bands_eV": 5.06}, "ground_state": {"method": "r²SCAN", "program": "dft", "energy_above_hull_meV_per_atom": 0, "magnetic_order": "none"}, "notes_on_the_results": {"notes": ["The bands are r²SCAN's, corrected by a fit to HSE06's own levels at 49 k-points. Near the edges the fit misses a point that is left out of it by about 12 meV, on average.", "The bands have a gap of 5.06 eV, against a gap of 4.07 eV in r²SCAN with spin–orbit coupling.", "Within 0.3 eV of their bottom, the conduction bands have minima at the zone-boundary point k = (0.5, 0.5, 0) (one valley). Here k is in the reciprocal axes of the conventional cell. Near the valence band's top the fit misses one of HSE06's own levels by 51 meV. Valleys with a barrier of under 15 meV between them count as one.", "The values without an axis are for grains of all orientations side by side. In so low a symmetry the axes are the conductivity's principal ones, which are found anew at each doping and temperature. It can conduct under 5% as well along the third as it does at best, so the coefficient there is of little use."]}, "run_times": {"this_property": ["r²SCAN+SOC single point with band energies, 6 runs (28 atoms, 32 k-points): from 30 s (bands at 7 k-points) to 75 s (bands at 62 k-points) on 16 vCPUs, summing to 4.7 min.", "Gaussian-process model of a hybrid's correction to the bands, 4 runs: 1 to 2 s each on 4 vCPUs (AMD EPYC), summing to 6 s.", "HSE06+SOC single point with band energies, 6 runs (28 atoms, 12 k-points, light settings): from 66 s (bands at 9 k-points) to 1.9 min (bands at 6 k-points) on 32 vCPUs, summing to 8.6 min.", "BoltzTraP2, band interpolation and Boltzmann transport (28 atoms, 13 bands, 219 irreducible k-points): 3 s on 4 vCPUs (AMD EPYC).", "BoltzTraP2, band interpolation and search for valleys (28 atoms, 13 bands, 219 irreducible k-points): 2 s on 4 vCPUs (AMD EPYC).", "Together these used 5.8 vCPU-hours."]}}